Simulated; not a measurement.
{"formula": "BaRh2GaP", "space_group": "I4mm", "property": "Bader charges", "method": {"name": "r²SCAN, with Bader's analysis of the density", "program": "our DFT code", "known_error": "In our tests on over 100 crystals, our DFT code's and VASP's mean charges of an element differed by 0.01 e in the median, and by about 0.3 e at most, in perchlorates, where our DFT code's match a calculation with all the electrons."}, "notes": ["A Bader charge is not an oxidation state: in a salt it's usually smaller, and in an alloy it also counts how the atoms share the space.", "Our own script averages the atoms' charges, and gives any maximum of the density on a bond between two like atoms of a non-metal or metalloid to those atoms.", "Electrons between the atoms, as in an electride, count as an atom's unless the density has a maximum there."], "values": {"mean_charges_e": {"Ba": 1.3, "Rh": -0.44, "Ga": 0.02, "P": -0.45}, "mean_basin_volumes_Å3": {"Ba": 26.3, "Rh": 19.0, "Ga": 19.9, "P": 19.3}}, "structure": {"cell": {"a": 4.093, "c": 12.366}, "sites": [["Ba", "2a", 0, 0, 0], ["Rh", "4b", 0, 0.5, 0.2313], ["Ga", "2a", 0, 0, 0.3424], ["P", "2a", 0, 0, 0.6454]], "relaxed_in": "r²SCAN", "starting_structure": "a calculated one from the Open Quantum Materials Database"}, "ground_state": {"method": "r²SCAN", "program": "our DFT code", "energy_above_hull_meV_per_atom": 0, "magnetic_order": "none"}, "run_times": {"this_property": ["Our DFT code, r²SCAN single point with Bader charges (5 atoms, 864 k-points): 22 s on 4 vCPUs (AMD EPYC)."]}}